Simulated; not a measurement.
{"formula": "Fe2AuAl", "space_group": "I4/mmm", "property": "magnetocrystalline anisotropy and orbital moments", "method": {"name": "r²SCAN with spin–orbit coupling, in the projected form, by second variation, summed by tetrahedra", "program": "dft", "known_error": "On 20 ferromagnetic metals in our tests, given their measured structures and orders, it had the measured easy direction for 16 and the anisotropy constant within a factor of two for 10, but another order can reverse its sign. r²SCAN has no unique form for spins that can tilt. On 60 random magnets with small cells, in the DFT code but with smearing, older PAW data and coarser k-meshes, the spin–orbit part in its multicollinear form, which we trust less, differed from the projected form's by a median of 21%, and had the other sign for 6. In the projected form, second variation came within 10% of self-consistent runs for 56 of the 58 of those that had both."}, "notes": ["The anisotropy is for 0 K, and includes the dipolar energy. We haven't tested the orbital moments against measurements.", "The remaining notes are on the crystal's structure and ground state.", "r²SCAN puts the magnetic metals Cr, Fe and Co too low in energy beside many of their compounds, so one that has been made can seem unstable, most of all where that element is among its competing phases.", "r²SCAN can give a metal moments that are too large, or that the real one lacks, and can choose the wrong order."], "structure": {"cell": {"a": 3.666, "c": 8.233}, "sites": [["Fe", "4d", 0, 0.5, 0.25], ["Au", "2a", 0, 0, 0], ["Al", "2b", 0, 0, 0.5]], "relaxed_in": "r²SCAN", "starting_structure": "a calculated one from the Alexandria database"}, "values": {"anisotropy_constant_MJ_per_m3": -0.84, "anisotropy_energy_meV_per_magnetic_atom": -0.14, "easy_plane_at_right_angles_to": "c", "direction_is_clear_of_the_k_point_error": true, "field_that_turns_it_out_of_the_plane_T": 1.8, "spin_magnetisation_T": 1.14, "orbital_moments_μB": {"spins along c": {"Fe": 0.053, "Au": 0.016, "Al": -0.005}, "spins along [110]": {"Fe": 0.063, "Au": 0.03, "Al": -0.009}}}, "ground_state": {"method": "r²SCAN", "program": "dft", "energy_above_hull_meV_per_atom": 54, "magnetic_order": "ferromagnetic"}, "notes_on_the_results": {"notes": ["Spin–orbit coupling is added to the collinear state by second variation. In r²SCAN the spin moments within atomic spheres are Fe 2.90, Au 0.04, Al −0.12 μB.", "The spins lie in the plane at right angles to c. Along c they cost 0.145 meV per magnetic atom more, so K = −0.84 MJ/m³, to within about 0.11 from the k-points and how they are summed.", "In meV per magnetic atom, the energy along [110] less that along c is made of −0.044 from spin–orbit coupling in second variation with smearing, −0.031 from removing the smearing and −0.071 from the dipolar fields between the atoms (without a sample's shape). Half the change in each element's spin–orbit energy is Fe +0.009, Au −0.032, Al −0.004. That splits what two elements cause together equally between them, and would add up to the first part if second order were exact. Here the shares add up to −0.027, which is far from it, so they are at best a rough guide to which element causes the anisotropy.", "Orbital moments are means over a site's atoms, projected on orthogonalised (Löwdin) atomic orbitals, in second variation, and positive where parallel to the atom's spin.", "As a magnet it has no easy axis, and so no magnetic hardness.", "The dipolar part is summed over the spin density of the run without spin–orbit coupling. It leaves out each atom's field on itself, taking an atom to be all the points that lie nearest to it. With touching spheres as the atoms, it would be −0.069 meV per magnetic atom, in place of −0.071.", "In its projected form, r²SCAN sees the spin density only along the direction that is being tested, so a tilt of the spins away from that direction has no exchange field.", "The finest k-mesh has 23,328 points. The directions' energies are summed on it by tetrahedra, which have no smearing but converge more slowly with the k-mesh. The density, the spin and orbital moments and the elements' shares have a Gaussian smearing of 0.1 eV. The PAW data and the cutoff, of 561 eV, are the defaults of the DFT code."]}, "run_times": {"this_property": ["r²SCAN single point (4 atoms, 864 k-points, spin-polarised): 16 s on 4 vCPUs (Intel Xeon).", "NumPy and SciPy, dipolar sum over the spin density: 2 s on 4 vCPUs (Intel Xeon).", "r²SCAN single point with force-theorem magnetic anisotropy, continued from the converged state, 2 runs (4 atoms, 864 k-points, spin-polarised): 2.0 min (6,912-point k-mesh for the non-self-consistent bands) and 4.2 min (23,328-point k-mesh for the non-self-consistent bands) on 4 vCPUs (Intel Xeon).", "Together these used 26 vCPU-minutes."]}}